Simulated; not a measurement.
{"formula": "NaCeSe2", "space_group": "R-3m", "property": "effective masses", "method": {"name": "r²SCAN+rVV10 without spin–orbit coupling or phonons, as the bare bands' conductivity masses, averaged over each edge's carriers at 300 K", "program": "The DFT code and BoltzTraP2 26.3.1"}, "notes": ["A carrier's mass is the harmonic mean over directions.", "The distance to the next band is the least at one k-point, among the states within 0.1 eV of the edge.", "A density-of-states mass is that of one band with both spins which would hold as many carriers.", "The moments are held in their order, which a real crystal may have lost at 300 K. Another order, even of nearly the same energy, can halve or double a heavy mass.", "Values are capped at 50 mₑ. A heavier mass is only rough, and the interpolation's noise can make it far too light.", "Coordinates of k are in the reciprocal axes of the conventional cell.", "The remaining notes are on the crystal's structure and ground state.", "r²SCAN leaves the 4f electron of trivalent Ce at the Fermi level, which can make an insulator a metal. A partly filled 4f shell has several states in r²SCAN, and a calculation can end in one that is up to 0.1 eV per atom above the lowest.", "r²SCAN+rVV10 can choose the wrong magnetic order, or give one to a crystal that really has none."], "caution": "Some of these results are doubtful; see the notes after them.", "structure": {"cell": {"a": 4.301, "c": 20.525}, "sites": [["Na", "3a", 0, 0, 0], ["Ce", "3b", 0, 0, 0.5], ["Se", "6c", 0, 0, 0.2467]], "relaxed_in": "r²SCAN+rVV10", "starting_structure": "a calculated one from the Materials Project"}, "values": {"electron_mass_mₑ": 7.7, "electron_masses_by_direction_mₑ": {"in the ab plane": 7.8, "along c": 7.5}, "electron_density_of_states_mass_mₑ": 8.9, "effective_density_of_conduction_states_at_300_K_per_cm3": 6.7e+20, "conduction_bottom_at": "zone-boundary point k = (0, 0.5, 1)", "distance_to_the_next_conduction_band_of_its_spin_eV": 0.0, "distance_to_the_conduction_bottom_of_the_other_spin_eV": 0.19, "hole_mass_mₑ": 38, "hole_masses_by_direction_mₑ": {"in the ab plane": 26, "along c": "over 50"}, "hole_density_of_states_mass_mₑ": 23, "effective_density_of_valence_states_at_300_K_per_cm3": 2.8e+21, "valence_top_at": "near k = (0.33, 0.32, 0.11)", "distance_to_the_next_valence_band_of_its_spin_eV": 1.53, "distance_to_the_valence_top_of_the_other_spin_eV": 1.55}, "ground_state": {"method": "r²SCAN+rVV10", "program": "dft", "energy_above_hull_meV_per_atom": 0, "magnetic_order": "ferromagnetic", "kind_of_order_is_decided_in_this_method": false}, "notes_on_the_results": {"notes": ["Holes, whose edge lies at a point near k = (0.33, 0.32, 0.11): 25.9 mₑ in the ab plane and 540 along c, with a harmonic mean of 38.0. Their density-of-states mass, that of one band with both spins which would hold as many carriers as all their valleys do, is 23.0 mₑ. At the edge's own wavevector, the next band of its spin lies 2.14 eV lower. Among the states within 0.1 eV of the edge, that vertical distance falls to about 1.53 eV. The other spin's edge lies about 1.55 eV lower.", "HSE06 puts the valence top at Γ, so the holes' masses may differ from these.", "The gap of these bands, 0.87 eV, is well under HSE06's, 2.82, so their edges may be other states than the real ones, or have other shapes.", "The conduction band may be cerium's 4f, which r²SCAN misplaces.", "The remaining notes are on the crystal's structure and ground state.", "The magnetic order is undecided, since the lowest states are too close to rank with confidence.", "The gap depends on the order: in r²SCAN+rVV10 and on the same k-points, another state, with opposed spins and no net moment, has a gap that is 0.09 eV wider.", "Beside the open 4f shell of trivalent Ce, the gap in r²SCAN+rVV10 usually opens at the 4f levels, and one of this size was typically a third of HSE06's in our tests."], "on_the_method": {"known_error": "We have no test on magnets or on bands as narrow as its electrons' and holes', whose masses depend strongly on the functional, and whose real carriers often hop as small polarons."}}, "run_times": {"this_property": ["r²SCAN+rVV10 single point with band energies, 2 runs (4 atoms, 512 k-points, spin-polarised): 44 s (bands at 1 k-point) and 49 s (bands at 58 k-points) on 4 vCPUs (AMD EPYC).", "r²SCAN+rVV10 single point with band energies, 4 runs (4 atoms, 512 k-points, spin-polarised): from 21 s (bands at 195 k-points) to 27 s (bands at 320 k-points) on 16 vCPUs (AMD EPYC), summing to 95 s.", "BoltzTraP2, band interpolation and Boltzmann transport (4 atoms, 6 bands, 506 irreducible k-points): 7 s on 4 vCPUs (AMD EPYC).", "Together these used 32 vCPU-minutes."]}}